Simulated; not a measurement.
{"formula": "Y8AsP3Te3", "space_group": "R-3m", "property": "optical response and colour of a metal", "method": {"name": "r²SCAN+rVV10", "program": "dft", "known_error": "In our tests on 21 metals, its reflectance near 633 nm missed the measured one by 4 percentage points in the median, but by 19 to 28 in copper, TiN and AuAl₂, and in an earlier test by 38 in VN."}, "notes": ["The spectrum is that of independent particles, without local fields or spin–orbit coupling. The free electrons' damping isn't calculated, but taken as 0.1 eV. The transitions between bands are smeared by 0.1 eV, and their lifetimes, which would smooth peaks and dips, are left out.", "A reflectance is a flat surface's at normal incidence, and the colour is that of its mirror reflection in daylight. They and ε are means over polarisations. The film is free-standing and has that mean ε, and the sunlight is AM1.5G. The sphere is far smaller than the wavelength, and a value for a range is a mean over photon energy. The dip is the lowest clear local minimum from 390 to 750 nm, and its place is only rough.", "The lowest plasmon is taken as the first energy at which ε₁ rises through zero with an ε₂ under 2, or under 5 if that zero is sharp. The strongest peak of energy loss can lie far higher. Over 8 eV ε₁ often grazes zero, so the plasmon can be many eV wide, and another zero could have counted. Its energy hasn't been tested against measurement."], "values": {"unscreened_plasma_energy_of_free_electrons_eV": 2.69, "least_unscreened_plasma_energy_over_polarisations_eV": 1.77, "polarisation_of_plasmon_and_onset": "across c", "lowest_plasmon_eV": 15.89, "interband_onset_eV": null, "reflectance_percent": {"450 nm": 30, "550 nm": 24, "633 nm": 24, "650 nm": 24}, "permittivity_at_633_nm": {"ε1": 4.4, "ε2": 5.5}, "dip_in_reflectance": {"wavelength_nm": 560, "reflectance_percent": 23}, "interband_ε2": {"0.5 eV": 35, "0.75 eV": 15, "1 eV": 8.7, "1.25 eV": 6.4, "1.5 eV": 6.0, "2 eV": 5.5, "3 eV": 7.2, "5 eV": 9.0}, "colour_CIELAB": {"L*": 57, "a*": 2, "b*": -7, "C*": 8}, "sunlight_absorbed_by_an_opaque_piece_percent": 61, "daylight_through_a_10_nm_film_percent": 58, "width_of_hyperbolic_range_eV": 0.0, "absorption_of_a_small_sphere_in_water_um2_per_um3": {"400 to 700 nm": 13, "700 to 1350 nm": 15}, "mean_interband_ε2_from_800_to_2500_nm": 12}, "structure": {"cell": {"a": 8.174, "c": 20.828}, "sites": [["Y", "6c", 0, 0, 0.2637], ["Y", "18h", 0.1618, 0.8382, 0.5935], ["As", "3a", 0, 0, 0], ["P", "9e", 0.5, 0, 0], ["Te", "9d", 0.5, 0, 0.5]], "relaxed_in": "r²SCAN+rVV10", "starting_structure": "a calculated one from the Alexandria database"}, "ground_state": {"method": "r²SCAN+rVV10", "program": "dft", "energy_above_hull_meV_per_atom": 55, "magnetic_order": "none"}, "notes_on_the_results": {"notes": ["The free electrons' plasma energy is 2.69 eV (3.0 across c and 1.8 along c). The plasmon is given for light polarised across c, where the crystal conducts best. That polarisation's ε₁ first rises through zero at 1.63 eV, but with an ε₂ of 4.5 that is too damped to count as a plasmon. With such a loss a zero counts only if its width is under a fifth of its energy, and this one's width is 0.83 eV. The lowest zero that is sharp, or has little loss, is the plasmon at 15.89 eV.", "Up to 8 eV, the mean ε₂ of the transitions between bands has a local peak of 9.2 at 4.9 eV. For light polarised across c, the ε₂ of the transitions between bands is already over 1 at 0.3 eV, the lowest energy that is looked at, so no onset is given. A clear window, in which it stays under 1 just above the plasmon, is looked for only where the plasmon lies under 5 eV.", "At 633 nm, by axis, ε is 3.0 + 3.9i across c and 7.3 + 8.6i along c. Depending on the polarisation, it reflects 20% across c and 34% along c, a contrast of 14 points.", "Between 0.5 and 5 eV, a small sphere of it in water absorbs with its most prominent peak at 1.51 eV, where its cross-section for each volume is 20 μm² per μm³ and ε is −1.3 + 5.1i for the polarisation that absorbs most. By 5 eV that cross-section has risen further, to 41. The sphere's plasmon needs ε₁ near −3.5 and a small ε₂.", "From 0.78 eV to 1.63 eV, ε₁ is negative for one polarisation and positive for another, and that is the widest of several such stretches. But to count as hyperbolic it has to be larger in size than ε₂ in both, and no such range is 0.05 eV wide. Within that stretch it comes nearest at 1.17 eV, where ε is −7.2 + 7.7i across c and 6.3 + 6.7i along c."]}, "run_times": {"this_property": ["r²SCAN+rVV10 single point with independent-particle optics (15 atoms, 196 k-points, 234 bands, k·p interpolation between the k-points): 71 s on 16 vCPUs (Intel Xeon)."]}}